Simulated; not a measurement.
{"property": "XPS core-level shifts at a defect", "host": "crystalline InGaZnO₄, with Ga and Zn ordered in rows", "formula": "InGaZnO4", "space_group": "P2/m", "defect": "Al on a site of Ga next to Al on a site of Zn", "symbol": "Al_Ga–Al_Zn(+1)", "charge": 1, "series": ["Core-level shifts of Al in crystalline InGaZnO₄, with Ga and Zn ordered in rows", "Core-level shifts of the host's atoms around a guest on a site of Ga next to Al on a site of Zn in crystalline InGaZnO₄, with Ga and Zn ordered in rows"], "method": "Every value is calculated by DFT, and not measured, in the plane-wave PAW program VASP 6.6.1. The cell has 168 sites, on a lattice from r²SCAN in our DFT code, with one mean-value k-point, a cutoff of 410 eV, a finer grid for the density than usual and the PAW files Al_GW, Ga_d_GW, In_d, O and Zn. The start is the lowest state of this charge in an earlier search of many sites, shapes and spins, in r²SCAN and HSE06. Its relaxation is in the meta-GGA r²SCAN, as a closed shell. That state's bonds, charges and core levels are used to choose at most three atoms, within 5.5 Å of the defect. On that structure, r²SCAN, the screened hybrid HSE06 and the GGA PBEsol give each one's binding energy as the difference of two total energies (ΔSCF), without and with a whole core hole. Its electron leaves the cell, the valence electrons relax, and the atoms and the other core electrons are held. The hole has no spin, and there is no spin–orbit coupling. Such an energy holds a constant of the PAW file, so only its shift is given, from a reference in the same supercell. Our own code aligns each cell with the perfect one by its far atoms' core levels, and takes out the potential of a charged defect's images, as Kumagai and Oba's point charges (Phys. Rev. B 89, 195205) in the crystal's calculated static permittivity. Bader charges are from critic2, with the smooth valence density summed in the whole density's basins, so they can differ from all-electron ones. The warm-ups start from neutral atoms' density, which in a charged cell draws a harmless warning from VASP's mixer (BRMIX).", "definitions": "A positive shift is to a higher binding energy. It's that between two peaks of one sample, with one Fermi level, in the limit of few defects. A defect that moves the Fermi level also moves all the peaks together, which isn't counted. A charged defect's own potential is counted, with no screening by free carriers or by a nearby defect of the other sign. The initial-state part is from the Kohn–Sham core level in the ground state, and the screening part is the rest, which is negative where the electrons screen the hole better than at the reference. The final state is the one that an SCF with a closed shell reached, and there are no satellites, widths or intensities. Few atoms lie beside a dilute defect, so a shift doesn't show that its peak could be seen. A small v is a vacancy.", "lab_check": "This method missed its lab check, whose mark was a mean miss of 25%. On 36 shifts of a host's atom with one or two known bonds changed, r²SCAN's mean miss was 0.63 eV, or 56% of the measured shifts' mean size (59% in HSE06 and 52% in PBEsol). Of the 34 that were measured at 0.3 eV or more, it gave 33 the right sign and 1 almost no shift, but it gave the smaller shift of Si–H in silicon the wrong sign. All are lines of O, C, Si, Ge or As, so no metal's line was checked, and none was measured at a lone defect in a bulk crystal. They are of the same bond at a surface, at an interface or in a film, where its strain, screening and charge differ. Our shift was too large in 13 of the 14 where our defect was charged (mostly O–H), and too small in 15 of the 22 where it was neutral. On 6 shifts between two forms of a guest, mostly in heavily doped or implanted samples, r²SCAN's mean miss was 2.55 eV (89%), with every sign right. Most of that miss is from two shifts in SiO₂ between forms of opposite charge, which it made about 2.5 times too large.", "known_error": "In our tests in r²SCAN, a cell about twice as large moved 35 shifts at 16 charged defects by a mean 0.02 eV (1.5% of their mean size) and at most 0.08, and 12 shifts at 6 neutral ones by a mean 0.04 eV (6%) and at most 0.15, at a deep defect in silicon. A cutoff of 600 eV with harder PAW files for the light elements moved 20 shifts by a mean 0.01 eV (0.7%). Like atoms' core levels in the perfect cells differ by up to 0.04 eV, and mostly by under 0.01, so a shift of under 0.1 eV means little. Searching 61 defects again, with three times the random moves, found a lower state at 7 of their 183 stable charges (4%).", "notes": ["In our tests on a few gas molecules, the frozen core of this PAW file for Al put two Al 2p shifts a mean 0.15 eV (12%) off all-electron ΔSCF's in PySCF."], "lines": [{"line": "Al 2p", "atom": "Al1", "which": "the defect's own Al", "neighbours_in_r²SCAN": "5 O at 1.82 to 2.06 Å", "Bader_charge_in_r²SCAN_e": 2.5, "against": "the line of Al_Ga(0) in the same crystal", "shift_eV": {"r²SCAN": 0.47, "HSE06": 0.47, "PBEsol": 0.45}, "agreement_between_methods": "The three methods agree on the sign. They span 0.02 eV, or 4% of their mean size.", "parts_in_r²SCAN_eV": {"initial_state": 0.44, "screening": 0.03}, "alignment_and_images_included_in_r²SCAN_eV": 0.3, "reference_sites_in_r²SCAN": [{"neighbours": "5 O at 1.80 to 2.08 Å", "Bader_charge_e": 2.5}]}, {"line": "Al 2p", "atom": "Al2", "which": "the defect's own Al", "neighbours_in_r²SCAN": "5 O at 1.79 to 2.22 Å", "Bader_charge_in_r²SCAN_e": 2.5, "against": "the line of Al_Ga(0) in the same crystal", "shift_eV": {"r²SCAN": 0.62, "HSE06": 0.64, "PBEsol": 0.59}, "agreement_between_methods": "The three methods agree on the sign. They span 0.05 eV, or 8% of their mean size.", "parts_in_r²SCAN_eV": {"initial_state": 0.58, "screening": 0.04}, "alignment_and_images_included_in_r²SCAN_eV": 0.3, "reference_sites_in_r²SCAN": [{"neighbours": "5 O at 1.80 to 2.08 Å", "Bader_charge_e": 2.5}]}, {"line": "O 1s", "atom": "O4", "which": "the O whose bonds the defect changes most, or one of several such, which is on or near a site of its own, 1.8 Å from the nearest part of the defect", "neighbours_in_r²SCAN": "2 Al at 1.80 to 1.83 Å and 1 Zn at 2.03 Å", "Bader_charge_in_r²SCAN_e": -1.57, "against": "the line of O on the same kind of site in the perfect crystal", "shift_eV": {"r²SCAN": 0.64, "HSE06": 0.64, "PBEsol": 0.57}, "shift_from_the_mean_line_of_all_its_sites_eV": {"r²SCAN": 0.72, "HSE06": 0.71, "PBEsol": 0.66}, "agreement_between_methods": "The three methods agree on the sign. They span 0.07 eV, or 11% of their mean size.", "parts_in_r²SCAN_eV": {"initial_state": 0.18, "screening": 0.46}, "alignment_and_images_included_in_r²SCAN_eV": 0.3, "reference_sites_in_r²SCAN": [{"is_this_atom's": true, "share": 0.25, "neighbours": "2 Ga at 1.88 to 2.15 Å and 2 Zn at 1.97 to 1.98 Å", "Bader_charge_e": -1.3, "shift_from_the_mean_eV": 0.07}, {"share": 0.25, "neighbours": "2 Ga at 1.89 to 1.90 Å and 2 Zn at 1.99 to 2.34 Å", "Bader_charge_e": -1.3, "shift_from_the_mean_eV": 0.27}, {"share": 0.25, "neighbours": "1 Zn at 1.98 Å and 3 In at 2.15 to 2.17 Å", "Bader_charge_e": -1.28, "shift_from_the_mean_eV": -0.24}, {"share": 0.25, "neighbours": "1 Ga at 1.94 Å and 3 In at 2.21 to 2.23 Å", "Bader_charge_e": -1.3, "shift_from_the_mean_eV": -0.1}]}], "structure_in_r²SCAN": {"shape": "One Al lies on a 5-fold site of Ga, with 5 O at 1.82 to 2.06 Å. One Al lies on a 5-fold site of Zn, with 5 O at 1.79 to 2.22 Å. Those two atoms are 3.24 Å apart.", "largest_force_eV_per_Å": 0.04, "triplet_above_the_closed_shell_at_this_structure_and_k_point_eV": 2.6, "nearest_and_most_shifted_atoms": {"columns": "atom, x, y and z (Å from the defect's middle), Bader charge (e), and initial-state shift (eV; Al 2p, Ga 2p, O 1s and Zn 2p) from its own site in the perfect crystal, or for one of the defect's own atoms from its reference", "rows": ["Al1 -0.810 -1.403 -0.047 +2.50 +0.44", "Al2 0.810 1.403 0.047 +2.50 +0.58", "O3 -0.740 2.268 -0.213 -1.45 +0.37", "O4 0.707 -0.377 -0.164 -1.57 +0.18", "O5 -2.370 -0.488 -0.237 -1.43 +0.06", "O6 -0.771 -3.219 -0.229 -1.43 +0.03", "O7 2.380 2.320 -0.193 -1.44 +0.57", "O8 0.857 1.447 1.885 -1.42 +0.36", "O9 -0.842 -1.441 1.833 -1.41 +0.03", "O10 -0.750 -1.388 -2.105 -1.36 +0.48", "O11 0.758 1.369 -2.170 -1.34 +0.81", "Ga12 0.792 -0.484 -2.613 +1.91 +0.56", "Zn13 -2.482 -0.506 -2.588 +1.33 +0.44", "Zn14 -0.865 -3.324 -2.605 +1.33 +0.34", "Ga15 -2.440 1.402 -0.050 +1.94 +0.39", "Ga16 -0.831 2.349 -2.596 +1.91 +0.55", "Zn17 2.457 2.363 -2.635 +1.32 +0.46", "O18 2.365 -1.430 -2.251 -1.30 +0.50", "O19 -2.398 1.443 -2.157 -1.30 +0.53"]}, "references": {"Al_Ga(0)": "One Al lies on a 5-fold site of Ga, with 5 O at 1.80 to 2.08 Å."}, "primitive_cell_Å": ["6.6346 0.0248 0.0275", "-1.6479 2.8543 0.0000", "1.6985 0.9806 8.6074"], "supercell_matrix": [[-2, -3, 1], [0, 3, -1], [-1, -3, -1]], "nearest_image_Å": 13.2}, "run_times": ["r²SCAN relaxation in VASP, with core levels and a triplet's single point, 2 runs (168 atoms): 1,626 to 3,347 s each on 16 vCPUs (AMD EPYC).", "r²SCAN relaxation of the perfect cell in VASP, with core levels (168 atoms): 1,183 s on 16 vCPUs (AMD EPYC).", "r²SCAN single point in VASP, and its Bader charges in critic2, 3 runs (168 atoms): 760 to 790 s each on 16 vCPUs (AMD EPYC, Intel Xeon).", "r²SCAN single points without a core hole and with each, in VASP, from a semilocal warm-up, 3 runs (168 atoms): 2,372 to 4,205 s each on 16 vCPUs (AMD EPYC, Intel Xeon).", "HSE06 single point without a core hole, in VASP, from a semilocal warm-up, 3 runs (168 atoms): 3,008 to 4,202 s each on 16 vCPUs (AMD EPYC).", "HSE06 single point with a core hole, in VASP, from a semilocal warm-up, 8 runs (168 atoms): 2,747 to 4,737 s each on 16 vCPUs (AMD EPYC, Intel Xeon).", "PBEsol single points without a core hole and with each, in VASP, from a semilocal warm-up, 3 runs (168 atoms): 954 to 3,202 s each on 16 vCPUs (AMD EPYC, Intel Xeon).", "PBEsol single point without a core hole, in VASP, from a semilocal warm-up (168 atoms): 293 s on 16 vCPUs (AMD EPYC)."]}